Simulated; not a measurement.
{"material": "amorphous As₃₀Se₇₀", "nominal_atomic_percent": {"As": 30.0, "Se": 70.0}, "how_its_cells_were_made": "A learned potential (a NEP) cooled 6 melts of about 100 atoms (starting temperature 1200 K) at 0.7 K/ps, under 0.3 GPa, and another, PET-MAD, annealed them. VASP, in r²SCAN+rVV10 without spin, then relaxed each glass's atoms and volume at 0 K. The melts were cooled under a load, which was chosen to bring six trial glasses near their measured densities. So fast a quench leaves more disorder than a real glass has, and the composition may really crystallise or unmix.", "cells": 6, "density": {"method": "The volume that VASP's r²SCAN+rVV10 gave after the learned potential's quench.", "known_error": "It was about 4% under the measured density in 32 chalcogenide glasses and films.", "g_per_cm3": 4.37}, "thermal_conductivity": {"method": "Calculated by the harmonic theory of Allen and Feldman, in r²SCAN+rVV10 without spin, by our plane-wave PAW DFT code. That relaxed each cell's atoms again at its volume, to 0.003 eV/Å, and found its force constants by perturbation theory, at 300 eV and Γ. They were interpolated to 4×4×4 wavevectors, with the long-ranged forces of the Born charges. A mode's diffusivity sums its couplings to the others by the heat flux, and we gave that sum's delta function a Gaussian's standard deviation of 0.36 to 0.37 meV, which is four spacings of the lower half of the modes. The modes have Bose–Einstein statistics, and the structure is frozen at every temperature. Anharmonicity, the long free paths of sound waves, any electrons' heat and a film's interfaces are left out.", "known_error": "It usually reads low, and it failed its check on changes. For about 35 chalcogenide glasses and films at room temperature, it gave a median of about 0.75 of the measured value, and 0.6 to 1.15 for eight in ten. Most bulk selenides read about 0.7, as did Ge₂Sb₂Te₅, the best-measured film, while one laboratory's films and two Te-rich glasses mostly read high. It followed the changes among bulk Ge–Ga–Se glasses, but among like tellurides it did worse than assuming none. Other temperatures are unchecked, and many such glasses soften or crystallise below 600 K.", "numerical_tests": "In tests on about ten chalcogenide cells, another k-point moved the value at 300 K by up to 4%, and the recommended 500 eV by about 1% at most. Leaving out the Born charges' forces lowered it by 2 to 6%. VASP's force constants, with our own sum, gave 7% more in one cell. Twice the atoms moved GeSe₂'s by −1 ± 3%.", "at_300_k_w_per_m_k": 0.142, "its_standard_error_over_the_cells": 0.002, "by_cell_at_300_k_w_per_m_k": {"1": 0.136, "2": 0.146, "3": 0.148, "4": 0.14, "5": 0.142, "6": 0.138}, "thermal_diffusivity_at_300_k_mm2_per_s": 0.106, "by_temperature_w_per_m_k": {"100 K": 0.128, "150 K": 0.136, "200 K": 0.139, "250 K": 0.141, "300 K": 0.142, "400 K": 0.143, "500 K": 0.143, "600 K": 0.144}}, "minimum_thermal_conductivity": {"method": "Cahill and Pohl's formula, for comparison, with the speeds of sound from Voigt's averages of VASP's r²SCAN+rVV10 elastic constants. For those a learned potential proposed how the ions follow a strain.", "known_error": "It reads high. For about 35 chalcogenides, the value at 300 K was a median 1.3 times the measured one, and 1.1 to 2.1 for eight in ten. Such cells' Young's moduli average about 14% under the measured ones, so the speeds are probably a little low.", "longitudinal_and_transverse_speeds_km_per_s": [2.11, 1.12], "at_300_k_w_per_m_k": 0.25, "at_high_temperature_w_per_m_k": 0.25}, "thermodynamics": {"method": "Our harmonic sums over the same r²SCAN+rVV10 modes of our DFT code, at constant volume.", "known_error": "They weren't checked against measurements. They leave out anharmonicity, expansion, the glass transition and the configurational entropy.", "heat_capacity_j_per_g_k": {"100 K": 0.227, "150 K": 0.268, "200 K": 0.289, "250 K": 0.299, "300 K": 0.305, "400 K": 0.312, "500 K": 0.315, "600 K": 0.317}, "vibrational_entropy_at_300_k_j_per_k_and_mole_of_atoms": 42.8, "zero_point_energy_mev_per_atom": 25.6}, "vibrations": {"method": "Our sums over the same harmonic r²SCAN+rVV10 modes and Allen–Feldman diffusivities of our DFT code, with the cells pooled. A participation ratio is 1 where all atoms share a mode's energy equally.", "known_error": "They weren't checked against measurements. In four cells of various glasses, VASP's wavenumbers agreed within about 5 cm⁻¹ (root mean square). So small a cell describes the lowest band poorly, and overstates a localised mode's participation ratio.", "columns": ["per cent of the modes", "their mean diffusivity in mm²/s", "per cent of the conductivity at 300 K", "their mean participation ratio at Γ", "per cent of the infrared intensity at Γ, by the Born charges of every cell"], "by_wavenumber_per_cm": {"0 to 20": [3.6, 0.389, 13.8, 0.43, 0.2], "20 to 40": [10.4, 0.259, 26.5, 0.49, 1.0], "40 to 60": [11.4, 0.175, 19.7, 0.47, 1.8], "60 to 80": [10.3, 0.132, 13.3, 0.44, 2.5], "80 to 100": [8.9, 0.097, 8.4, 0.41, 3.1], "100 to 120": [8.9, 0.066, 5.7, 0.34, 4.0], "120 to 140": [5.7, 0.036, 2.0, 0.22, 2.9], "140 to 160": [2.7, 0.013, 0.3, 0.09, 3.1], "160 to 180": [0.2, 0.006, 0.0, 0.04, 0.8], "180 to 200": [1.9, 0.023, 0.4, 0.08, 12.3], "200 to 220": [6.1, 0.038, 2.1, 0.17, 28.1], "220 to 240": [9.8, 0.042, 3.7, 0.24, 22.0], "240 to 260": [10.1, 0.029, 2.6, 0.23, 10.2], "260 to 280": [8.0, 0.02, 1.4, 0.16, 6.0], "280 to 300": [1.9, 0.01, 0.2, 0.09, 2.0]}}, "dielectric_response": {"method": "Perturbation theory in r²SCAN+rVV10 by our DFT code, on one shifted k-point, with the ions' part from the harmonic modes at Γ. One soft mode can dominate that part in a cell, so these are medians over every cell.", "known_error": "These weren't checked against measurements, and defect levels in a quenched cell's gap can inflate them. In 99 chalcogenide cells the electronic constant was a median 6% above that of a method in VASP, and the static one 9%. In cells 2, 3 and 5, the program warned that the k-points may be too few for this response.", "electronic_dielectric_constant": 8.08, "static_dielectric_constant": 11.3, "mean_born_charges_e": {"As": 1.78, "Se": -0.76}}, "run_times": ["r²SCAN+rVV10 relaxation, perturbation theory with a field and Allen–Feldman sums in our DFT code, 6 runs (100 atoms): 970 to 1,433 s each on 16 vCPUs (AMD EPYC)."]}